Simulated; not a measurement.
{"formula": "Ta2MnRu", "space_group": "Fm-3m", "property": "relaxed structure and formation energy", "method": {"name": "r²SCAN", "program": "our DFT code", "known_error": "On alloys and other crystals with few anions or none in our tests, it missed measured formation enthalpies by 0.05 eV per atom and volumes by 1.5% on average. Its competing phases and elements may have used any of our builds. Put on one zero, their energies agreed within 0.13 meV per atom in nine of ten, but about one magnetic run in fifty ended in another state."}, "notes": ["A learned potential took the relaxation's first steps, and DFT finished it. No distortion of lower symmetry was looked for, except any that an order of spins or orbitals brings, so the crystal may be unstable against one.", "The values with spin–orbit coupling rest on a further run, with no atom moved. All the others leave it out. In our tests on six compounds, our DFT code and VASP differed by 0.01 eV per atom on average in the coupling's effect on the formation energy.", "The hull is built from a list of measured and predicted phases of these elements, in the same method. Most of those were relaxed by a learned potential and then loosely by DFT, which in a few left the potential's cell as it was.", "In our tests the cohesive energies of 22 transition metals missed by 0.4 eV per atom on average, and a compound carries its elements' errors in proportion.", "The states at the Fermi level are averaged over about 0.1 eV.", "The formation energy is relative to bcc Ta, antiferromagnetic δ-Mn (lower in r²SCAN than its usual form) and hcp Ru.", "Our list of phases has no other structure of this formula, so none was compared."], "values": {"formation_energy_eV_per_atom": -0.225, "energy_above_hull_meV_per_atom": 63, "cohesive_energy_eV_per_atom": 6.58, "band_gap_eV": 0.0, "states_at_fermi_level_per_eV_per_atom": 0.71, "unenhanced_sommerfeld_coefficient_mJ_per_K2_per_mol_of_atoms": 1.67, "density_g_per_cm3": 14.39, "volume_Å3_per_atom": 14.94, "magnetic_order": "none", "formation_energy_with_spin_orbit_eV_per_atom": -0.238, "band_gap_with_spin_orbit_eV": 0.0, "states_at_fermi_level_with_spin_orbit_per_eV_per_atom": 0.72, "dimensions_of_bonding": 3, "is_polar": false, "nearest_neighbours_Å": {"Ta–Mn": 2.69, "Ta–Ru": 2.69}, "neighbours": {"Ta": "4 Mn at 2.69 Å, 4 Ru at 2.69 Å and 6 Ta at 3.10 Å", "Mn": "8 Ta at 2.69 Å and 6 Ru at 3.10 Å", "Ru": "8 Ta at 2.69 Å and 6 Mn at 3.10 Å"}, "lowest_mixture_of_other_formulas": [{"formula": "Ta6Mn5Ru", "space_group": "Immm", "share_of_atoms": 0.474, "formation_energy_eV_per_atom": -0.184, "structure_is_from": "Alexandria"}, {"formula": "Ta2MnRu3", "space_group": "P4/mmm", "share_of_atoms": 0.316, "formation_energy_eV_per_atom": -0.429, "structure_is_from": "Alexandria"}, {"formula": "Ta3Ru", "space_group": "P4/mmm", "share_of_atoms": 0.21, "formation_energy_eV_per_atom": -0.313, "structure_is_from": "Alexandria"}], "energy_above_that_mixture_meV_per_atom": 63}, "structure": {"cell": {"a": 6.207}, "sites": [["Ta", "8c", 0.25, 0.25, 0.25], ["Mn", "4a", 0, 0, 0], ["Ru", "4b", 0.5, 0.5, 0.5]], "relaxed_in": "r²SCAN", "before_relaxation": {"source": "a calculated one from the Alexandria database", "space_group": "Fm-3m", "cell": {"a": 6.249}, "sites": [["Ta", "8c", 0.25, 0.25, 0.25], ["Mn", "4a", 0, 0, 0], ["Ru", "4b", 0.5, 0.5, 0.5]]}}, "notes_on_the_results": {"notes": ["The relaxed crystal is itself among the listed phases, one built by analogy with a form of Ta₂CrRu.", "No lower state came from starting with parallel or opposed spins. The first, coarse run had moments, which died in the relaxation."]}, "run_times": {"relaxation_and_ground_state": ["The learned potential PET-OMat, first guess at the structure, which DFT may not use (4 atoms): 10 s on 4 vCPUs (AMD EPYC).", "Our DFT code, r²SCAN single point, 10 runs: from 4 s (4 atoms, 8×8×8 k-mesh, light settings) to 25 s (16 atoms, 128 k-points, spin-polarised, light settings) on 4 vCPUs (Intel Xeon), summing to 2.0 min.", "Our DFT code, r²SCAN relaxation, 5 runs (4 atoms): from 9 s (9×9×9 k-mesh, spin-polarised, 4 steps) to 31 s (8×8×8 k-mesh, spin-polarised, 7 steps) on 4 vCPUs (Intel Xeon), summing to 75 s.", "Our DFT code, r²SCAN relaxation, 2 runs (8 atoms, 256 k-points, spin-polarised): 8 s (7 steps) and 20 s (8 steps) on 16 vCPUs.", "Our DFT code, r²SCAN single point (4 atoms, 8×8×8 k-mesh, spin-polarised, light settings): 11 s on 4 vCPUs (Intel Xeon).", "Our DFT code, r²SCAN single point with band energies (4 atoms, 9×9×9 k-mesh, bands at 132 k-points): 6 s on 4 vCPUs (Intel Xeon).", "Our DFT code, r²SCAN single point with density of states (4 atoms, 13×13×13 k-mesh): 17 s on 4 vCPUs (Intel Xeon).", "Our DFT code, r²SCAN+SOC single point with density of states (4 atoms, 13×13×13 k-mesh): 8 s on 16 vCPUs (AMD EPYC).", "Together these used 25 vCPU-minutes."]}}